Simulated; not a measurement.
{"formula": "Rb2GaSb2", "space_group": "Pnma", "property": "orbital make-up of the electronic states", "method": {"name": "r²SCAN+rVV10, with Löwdin's projections of the states", "program": "our DFT code", "known_error": "In our tests on 61 crystals, our DFT code and VASP agreed within 0.05 eV on a centre and 1 point on a share nine times in ten, but another choice of orbitals often changes a share by 10 to 60% of itself, and typically moves a centre by 0.1 eV, or by 0.3 for an early metal's d and 0.7 for a metal's p."}, "notes": ["Our DFT code projects the states on free atoms' orbitals, made orthogonal by Löwdin's method, and our own script averages over energy, so counts and shares are approximate.", "A shell's centre is the mean energy of the middle 80% of its filled states, over all its element's atoms, and its marks are the means around their 10% and 90% points. Its count includes its share of the bonds, so a formally empty shell has one too.", "Energies are from the valence-band top, and states are counted down to −17 eV. A shell may have gaps between its marks, so its centre is a mean and needn't be a level. Weight in a distant band can pull a mark far out, and the centre too.", "The shares of the highest filled and the lowest empty state are means over any states that are degenerate with them. Those within 0.3 eV can differ, since a flatter band nearby can outweigh that state.", "The rest of the states lies in shells that aren't named, such as most elements' outer s, or in no orbital, as between the atoms. Most metals' empty p shells aren't projected on, so their neighbours' counts and shares take in part of that weight.", "These states are calculated without spin–orbit coupling, which would split Rb 4p and Sb 5p.", "The remaining notes are on the crystal's structure and ground state.", "Without spin–orbit coupling, a narrow gap in r²SCAN+rVV10 of a compound of Sb, Te, Hg or Tl can be too wide as well as too narrow."], "values": {"filled_shells": {"Rb 4p": {"electrons_per_atom": 6.0, "centre_eV": -11.88, "lower_mark_eV": -12.2, "upper_mark_eV": -11.6}, "Ga 4s": {"electrons_per_atom": 1.2, "centre_eV": -6.4, "lower_mark_eV": -9.9, "upper_mark_eV": -4.0}, "Ga 4p": {"electrons_per_atom": 2.1, "centre_eV": null, "lower_mark_eV": null, "upper_mark_eV": -0.8}, "Sb 5s": {"electrons_per_atom": 1.6, "centre_eV": -8.48, "lower_mark_eV": -10.1, "upper_mark_eV": -4.3}, "Sb 5p": {"electrons_per_atom": 3.9, "centre_eV": -1.62, "lower_mark_eV": -4.6, "upper_mark_eV": -0.5}}, "shares_within_0.3_eV_of_the_valence_band_top_percent": {"Sb 5p": 87, "Ga 4p": 6, "the rest": 7}, "shares_within_0.3_eV_of_the_conduction_band_bottom_percent": {"Ga 4p": 61, "Sb 5p": 20, "the rest": 18}, "shares_of_the_highest_filled_state_percent": {"Sb 5p": 89, "Ga 4p": 5, "the rest": 6}, "shares_of_the_lowest_empty_state_percent": {"Ga 4p": 65, "Sb 5p": 14, "the rest": 21}}, "structure": {"cell": {"a": 15.417, "b": 10.709, "c": 9.229}, "sites": [["Rb", "8d", 0.0192, 0.0337, 0.2205], ["Rb", "8d", 0.2278, 0.5345, 0.6102], ["Ga", "4c", 0.0921, 0.25, 0.6037], ["Ga", "4c", 0.3182, 0.25, 0.7797], ["Sb", "4c", 0.1537, 0.25, 0.8623], ["Sb", "4c", 0.1936, 0.25, 0.3833], ["Sb", "4c", 0.3619, 0.25, 0.5087], ["Sb", "4c", 0.434, 0.25, 0.986]], "relaxed_in": "r²SCAN+rVV10", "starting_structure": "a measured one from the Crystallography Open Database"}, "ground_state": {"method": "r²SCAN+rVV10", "program": "our DFT code", "energy_above_hull_meV_per_atom": 0, "magnetic_order": "none"}, "notes_on_the_results": {"notes": ["Part of Ga 4p lies far down, among the s bands, which pull its lower mark down to −9.2 eV, and can pull its centre too, which comes out at −3.22 eV, so neither is given as a value.", "The highest energy at which Rb 4p holds most of the states is −11.56 eV, and the next band begins 1.30 eV above that."]}, "run_times": {"this_property": ["Our DFT code, r²SCAN+rVV10 single point with density of states (40 atoms, 3×3×3 k-mesh, 144-point k-mesh for the density of states): 6.7 min on 16 vCPUs (AMD EPYC)."]}}